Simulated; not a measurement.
{"material": "VIr on Ge(001)", "family": "metallic compounds on silicon and germanium", "design": {"semiconductor": "Ge", "face": "(001)", "contact": "VIr"}, "name": "VIr on Ge(001)", "semiconductor": "Ge", "semiconductor_face": "(001)", "contact": "VIr", "contact_structure": "relaxed from COD 2310206", "contact_space_group": "Cmmm", "spin": "none, so any magnetic order is left out", "terminating_element": null, "segregated_element": null, "method": "Periodic cells of alternating semiconductor and contact, each with two interfaces and its own orientation of the contact, which takes the strain. The learned potential PET-MAD chose each cell's endings and arrangement. Our DFT code then relaxed all but the semiconductor's middle in r²SCAN (PAW, 480 eV). A barrier joins r²SCAN's Fermi level to the bulk's HSE06 band edges through the electrostatic potential in that middle, with spin–orbit coupling in the valence edge. It and the interface energy are means of the cell's two interfaces. The interface energy is against the bulk semiconductor and the strained contact, whose strain energy is the learned potential's, at the chemical potentials given, which are in the middle of any range that is left free, and against the pure element for any added atoms. That with no reservoir has each cell at the potentials that favour it least, of those that the two crystals allow. A relaxation has settled once its forces are under 0.12 eV/Å and the next step promises under 0.03 eV, or once they are under 0.35 eV/Å and two steps have gained under 0.03 eV.", "check_against_measurements": {"summary": "This method failed its comparison with measurements on such contacts. Against published barriers of 12 compound contacts on Si and Ge, half of them sputtered nitrides and most with one reading, it was 0.30 eV off (root mean square). The difference between two contacts was 0.36 eV off, which is worse than the 0.26 eV of predicting none, and had the right sign in only 7 of 18 pairs that differ by 0.2 eV or more. Three of the nitrides, including the worst miss, had an amorphous layer at the interface, which the calculation lacks, but it fails without them too. SiGe and interface energies are unchecked. So these values are this method's, and aren't known to be a real contact's.", "properties": {}}, "known_limit": "In the comparison with measurements, six of the seven contacts on Ge whose electron barriers were calculated under 0.35 eV measure 0.49 to 0.60 eV. So a low calculated electron barrier on Ge, or a high one for holes, is probably not a real contact's.", "notes": ["with one cell, the barrier is that of the arrangement found, and another search could give a different one", "every interface is clean and at 0 K; the search lets the outer 3 to 4 Å of each crystal mix, which for a reactive metal can take up most or all of the contact, as that may be only 11 Å thick", "the search is short and can miss the lowest arrangement, and the barriers have no image lowering or band bending", "the k-mesh is shifted to leave out the zone's centre, so states at a band's very edge aren't sampled; a negative barrier means that the Fermi level lies in the band, and its size is rough", "VASP supplied the band edges' small steps from the k-mesh to the true extrema, and the spin–orbit shift"], "electron_barrier_eV": 0.39, "hole_barrier_eV": 0.27, "hse06_band_gap_eV": 0.65, "interface_energy_J_per_m2": 1.13, "interface_energy_with_no_reservoir_J_per_m2": 1.74, "values_are": "means over the cells", "cells_without_a_result": 0, "barrier_standard_error_eV": 0.14, "barrier_standard_error_is": "from the 0.14 eV by which such a contact's cells usually scatter", "chemical_potentials_against_the_elements_eV": {"Ge": 0.0, "V": -0.61, "Ir": -0.61}, "cells": [{"contact_face": "(010)", "contact_strains_percent": [0.9, -1.2], "area_angstrom2": 64.4, "formula": "Ge60Ir40V32", "electron_barrier_eV": 0.39, "hole_barrier_eV": 0.27, "interface_energy_J_per_m2": 1.13, "k_mesh": [4, 4, 1], "largest_force_eV_per_angstrom": 0.056, "relaxation_settled": true, "thickest_mixed_layer_angstrom": 0.0, "contact_atoms": 72, "contact_atoms_over_3.6_angstrom_from_the_semiconductors": 48, "structure_from_the_learned_potential": {"lattice_angstrom": [[8.027, 0.0, 0.0], [0.0, 8.027, 0.0], [-2.024, -1.998, 36.603]], "species": ["V", "V", "V", "V", "V", "V", "V", "V", "Ir", "Ir", "Ir", "Ir", "Ir", "Ir", "Ir", "Ir", "Ge", "Ge", "Ge", "Ge", "Ge", "Ge", "Ge", "Ge", "Ge", "Ge", "Ge", "Ge", "Ge", "Ge", "Ge", "Ge", "Ge", "Ge", "Ge", "Ge", "Ge", "Ge", "Ge", "Ge", "Ge", "Ge", "Ge", "Ge", "Ge", "Ge", "Ge", "Ge", "Ge", "Ge", "Ge", "Ge", "Ge", "Ge", "Ge", "Ge", "Ge", "Ge", "Ge", "Ge", "Ge", "Ge", "Ge", "Ge", "Ge", "Ge", "Ge", "Ge", "Ge", "Ge", "Ge", "Ge", "Ge", "Ge", "Ge", "Ge", "Ir", "Ir", "Ir", "Ir", "Ir", "Ir", "Ir", "Ir", "V", "V", "V", "V", "V", "V", "V", "V", "Ir", "Ir", "Ir", "Ir", "Ir", "Ir", "Ir", "Ir", "V", "V", "V", "V", "V", "V", "V", "V", "Ir", "Ir", "Ir", "Ir", "Ir", "Ir", "Ir", "Ir", "V", "V", "V", "V", "V", "V", "V", "V", "Ir", "Ir", "Ir", "Ir", "Ir", "Ir", "Ir", "Ir"], "cartesian_positions_angstrom": [[2.154, 6.213, -13.236], [6.165, 2.202, -13.236], [1.871, 1.809, -13.237], [5.886, 5.82, -13.236], [0.171, 0.148, -13.165], [4.184, 4.161, -13.164], [3.851, 7.872, -13.166], [7.865, 3.859, -13.165], [6.025, 8.026, -11.87], [2.012, 4.012, -11.868], [8.031, 6.019, -11.739], [4.018, 2.005, -11.738], [4.02, 6.018, -11.437], [8.034, 2.004, -11.437], [2.013, 8.025, -11.341], [6.026, 4.012, -11.339], [1.858, 5.81, -10.069], [2.163, 2.216, -10.067], [5.872, 1.794, -10.069], [6.177, 6.232, -10.068], [2.011, 8.028, -8.682], [6.025, 4.015, -8.682], [2.009, 4.015, -8.382], [6.023, 8.028, -8.381], [4.088, 4.038, -7.125], [7.96, 3.996, -7.122], [0.074, 0.025, -7.124], [3.946, 8.009, -7.122], [4.014, 6.023, -5.678], [4.014, 2.011, -5.702], [0.001, 6.024, -5.702], [0.001, 2.01, -5.677], [6.02, 2.007, -4.257], [6.02, 6.02, -4.257], [2.007, 2.007, -4.257], [2.007, 6.02, -4.257], [6.02, 4.013, -2.838], [6.02, 8.027, -2.838], [2.007, 4.013, -2.838], [2.007, 8.027, -2.838], [0.0, 0.0, -1.419], [0.0, 4.013, -1.419], [4.013, 0.0, -1.419], [4.013, 4.013, -1.419], [0.0, 2.007, 0.0], [0.0, 6.02, 0.0], [4.013, 2.007, 0.0], [4.013, 6.02, 0.0], [2.007, 6.02, 1.419], [2.007, 2.007, 1.419], [6.02, 6.02, 1.419], [6.02, 2.007, 1.419], [2.007, 8.027, 2.838], [2.007, 4.013, 2.838], [6.02, 8.027, 2.838], [6.02, 4.013, 2.838], [4.013, 4.013, 4.257], [4.013, 0.0, 4.257], [8.027, 4.013, 4.257], [8.027, 0.0, 4.257], [4.01, 6.019, 5.677], [4.011, 2.006, 5.703], [8.024, 6.02, 5.703], [8.023, 2.006, 5.677], [5.994, 5.942, 7.121], [1.981, 1.928, 7.121], [6.037, 2.071, 7.123], [2.024, 6.084, 7.123], [2.001, 4.004, 8.378], [6.015, 8.018, 8.378], [6.014, 4.007, 8.683], [2.001, 8.02, 8.683], [4.216, 0.157, 10.062], [0.203, 4.17, 10.062], [7.8, 7.873, 10.067], [3.786, 3.86, 10.068], [6.006, 4.013, 11.335], [1.993, -0.001, 11.336], [3.999, 6.023, 11.432], [8.013, 2.01, 11.432], [8.014, 6.021, 11.734], [4.0, 2.007, 11.734], [6.007, 0.002, 11.867], [1.993, 4.015, 11.867], [5.853, 5.853, 13.158], [1.84, 1.839, 13.158], [2.144, 6.189, 13.161], [6.157, 2.175, 13.161], [7.817, 3.875, 13.232], [3.805, 7.888, 13.232], [0.181, 0.141, 13.234], [4.195, 4.154, 13.234], [1.994, 4.014, 14.732], [8.014, 6.022, 14.716], [4.001, 2.008, 14.716], [6.008, 0.001, 14.732], [8.015, 2.009, 15.126], [6.008, 4.016, 15.145], [1.995, 0.002, 15.145], [4.002, 6.022, 15.126], [5.838, 1.837, 16.604], [3.824, 3.844, 16.608], [7.837, 7.858, 16.608], [1.824, 5.85, 16.604], [0.163, 4.188, 16.61], [6.176, 6.195, 16.607], [2.163, 2.182, 16.607], [4.176, 0.174, 16.61], [8.015, 2.01, 18.077], [6.008, 4.017, 18.083], [1.995, 0.004, 18.083], [4.001, 6.024, 18.077], [6.01, 0.005, 18.521], [4.003, 2.011, 18.516], [8.017, 6.024, 18.516], [1.997, 4.018, 18.521], [3.829, 7.854, 19.989], [1.822, 1.842, 19.992], [5.836, 5.855, 19.993], [7.843, 3.841, 19.989], [6.18, 2.181, 19.995], [4.173, 4.195, 19.992], [0.159, 0.182, 19.992], [2.166, 6.194, 19.996], [6.009, 0.006, 21.474], [4.002, 2.013, 21.454], [8.015, 6.026, 21.454], [1.996, 4.019, 21.474], [4.004, 6.026, 21.866], [1.997, 0.006, 21.882], [6.011, 4.019, 21.883], [8.017, 2.013, 21.866]]}, "structure_relaxed_in_r2scan": {"lattice_angstrom": [[8.027, 0.0, 0.0], [0.0, 8.027, 0.0], [-2.024, -2.0, 36.483]], "species": ["V", "V", "V", "V", "V", "V", "V", "V", "Ir", "Ir", "Ir", "Ir", "Ir", "Ir", "Ir", "Ir", "Ge", "Ge", "Ge", "Ge", "Ge", "Ge", "Ge", "Ge", "Ge", "Ge", "Ge", "Ge", "Ge", "Ge", "Ge", "Ge", "Ge", "Ge", "Ge", "Ge", "Ge", "Ge", "Ge", "Ge", "Ge", "Ge", "Ge", "Ge", "Ge", "Ge", "Ge", "Ge", "Ge", "Ge", "Ge", "Ge", "Ge", "Ge", "Ge", "Ge", "Ge", "Ge", "Ge", "Ge", "Ge", "Ge", "Ge", "Ge", "Ge", "Ge", "Ge", "Ge", "Ge", "Ge", "Ge", "Ge", "Ge", "Ge", "Ge", "Ge", "Ir", "Ir", "Ir", "Ir", "Ir", "Ir", "Ir", "Ir", "V", "V", "V", "V", "V", "V", "V", "V", "Ir", "Ir", "Ir", "Ir", "Ir", "Ir", "Ir", "Ir", "V", "V", "V", "V", "V", "V", "V", "V", "Ir", "Ir", "Ir", "Ir", "Ir", "Ir", "Ir", "Ir", "V", "V", "V", "V", "V", "V", "V", "V", "Ir", "Ir", "Ir", "Ir", "Ir", "Ir", "Ir", "Ir"], "cartesian_positions_angstrom": [[2.183, 6.217, -13.196], [6.196, 2.204, -13.196], [1.842, 1.806, -13.196], [5.855, 5.818, -13.195], [0.174, 0.152, -13.103], [4.188, 4.165, -13.103], [3.851, 7.87, -13.102], [7.864, 3.857, -13.102], [6.026, 8.025, -11.768], [2.013, 4.012, -11.767], [8.032, 6.018, -11.712], [4.019, 2.005, -11.712], [4.019, 6.018, -11.33], [8.033, 2.005, -11.33], [2.012, 8.025, -11.317], [6.026, 4.011, -11.316], [1.809, 5.854, -10.027], [2.216, 2.17, -10.027], [5.822, 1.84, -10.028], [6.229, 6.184, -10.027], [2.009, 8.025, -8.661], [6.022, 4.012, -8.661], [2.009, 4.012, -8.418], [6.022, 8.025, -8.418], [4.078, 4.026, -7.127], [7.966, 3.999, -7.127], [0.065, 0.013, -7.126], [3.953, 8.012, -7.126], [4.014, 6.02, -5.683], [4.014, 2.006, -5.704], [0.0, 6.02, -5.703], [0.0, 2.006, -5.683], [6.02, 2.007, -4.257], [6.02, 6.02, -4.257], [2.007, 2.007, -4.257], [2.007, 6.02, -4.257], [6.02, 4.013, -2.838], [6.02, 8.027, -2.838], [2.007, 4.013, -2.838], [2.007, 8.027, -2.838], [0.0, 0.0, -1.419], [0.0, 4.013, -1.419], [4.013, 0.0, -1.419], [4.013, 4.013, -1.419], [0.0, 2.007, 0.0], [0.0, 6.02, 0.0], [4.013, 2.007, 0.0], [4.013, 6.02, 0.0], [2.007, 6.02, 1.419], [2.007, 2.007, 1.419], [6.02, 6.02, 1.419], [6.02, 2.007, 1.419], [2.007, 8.027, 2.838], [2.007, 4.013, 2.838], [6.02, 8.027, 2.838], [6.02, 4.013, 2.838], [4.013, 4.013, 4.257], [4.013, 0.0, 4.257], [8.027, 4.013, 4.257], [8.027, 0.0, 4.257], [4.01, 6.02, 5.688], [4.01, 2.007, 5.708], [8.023, 6.02, 5.708], [8.024, 2.007, 5.688], [6.003, 5.957, 7.136], [1.989, 1.944, 7.136], [6.03, 2.071, 7.136], [2.016, 6.084, 7.136], [2.0, 4.014, 8.43], [6.014, 8.028, 8.43], [6.013, 4.014, 8.68], [2.0, 8.028, 8.679], [4.174, 0.206, 10.049], [0.161, 4.219, 10.049], [7.849, 7.827, 10.051], [3.835, 3.814, 10.051], [6.011, 4.016, 11.34], [1.997, 0.003, 11.34], [4.003, 6.024, 11.356], [8.017, 2.01, 11.356], [8.017, 6.023, 11.737], [4.003, 2.01, 11.737], [6.01, 0.003, 11.797], [1.996, 4.017, 11.797], [5.855, 5.854, 13.128], [1.842, 1.841, 13.128], [2.15, 6.192, 13.129], [6.163, 2.179, 13.129], [7.816, 3.847, 13.223], [3.803, 7.86, 13.223], [0.189, 0.173, 13.222], [4.202, 4.186, 13.222], [1.996, 4.017, 14.675], [8.016, 6.024, 14.656], [4.003, 2.01, 14.656], [6.009, 0.003, 14.675], [8.016, 2.01, 15.084], [6.009, 4.017, 15.111], [1.996, 0.004, 15.111], [4.003, 6.024, 15.084], [5.834, 1.828, 16.565], [3.82, 3.83, 16.567], [7.833, 7.844, 16.567], [1.821, 5.841, 16.565], [0.171, 4.203, 16.567], [6.183, 6.206, 16.565], [2.17, 2.192, 16.565], [4.184, 0.19, 16.567], [8.015, 2.01, 18.037], [6.009, 4.017, 18.042], [1.995, 0.004, 18.042], [4.002, 6.024, 18.037], [6.009, 0.004, 18.476], [4.002, 2.011, 18.471], [8.015, 6.024, 18.471], [1.996, 4.017, 18.476], [3.815, 7.848, 19.946], [1.813, 1.836, 19.948], [5.826, 5.85, 19.948], [7.829, 3.835, 19.946], [6.191, 2.185, 19.948], [4.189, 4.199, 19.946], [0.175, 0.186, 19.946], [2.177, 6.198, 19.948], [6.008, 0.004, 21.428], [4.002, 2.011, 21.401], [8.015, 6.024, 21.401], [1.995, 4.018, 21.428], [4.002, 6.024, 21.837], [1.995, 0.004, 21.855], [6.009, 4.018, 21.855], [8.015, 2.011, 21.837]]}}], "notes_on_the_results": {"notes": ["the search could add or remove atoms at the chemical potentials given, as if from a reservoir, and the interface energy includes what that gained; had the two crystals been their only source, with pure elements left over, the same cells would give 1.74 J/m², or less if those elements reacted in turn"]}, "run_times": ["structure search with the learned potential PET-MAD, 3 runs (96 to 180 atoms): 584 to 771 s each on 16 vCPUs (AMD EPYC).", "r²SCAN relaxation in our DFT code (132 atoms): 187 s on 16 vCPUs (AMD EPYC).", "r²SCAN single point in our DFT code (132 atoms): 930 s on 16 vCPUs (AMD EPYC)."]}